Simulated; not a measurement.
{"formula": "Y4Ag3Zn", "space_group": "P4/mmm", "property": "relaxed structure and formation energy", "method": {"name": "r²SCAN", "program": "dft", "known_error": "On alloys and other crystals with few anions or none in our tests, it missed measured formation enthalpies by 0.05 eV per atom and volumes by 1.5% on average. Its competing phases and elements may have used any of our builds. Put on one zero, their energies agreed within 0.13 meV per atom in nine of ten, but about one magnetic run in fifty ended in another state."}, "notes": ["A learned potential took the relaxation's first steps, and DFT finished it. No distortion of lower symmetry was looked for, except any that an order of spins or orbitals brings, so the crystal may be unstable against one.", "The hull is built from a list of measured and predicted phases of these elements, in the same method. Most of those were relaxed by a learned potential and then loosely by DFT, which in a few left the potential's cell as it was.", "In our tests the cohesive energies of 22 transition metals missed by 0.4 eV per atom on average, and a compound carries its elements' errors in proportion.", "The states at the Fermi level are averaged over about 0.1 eV.", "A label such as Y1 counts that element's sites, in the structure's order.", "The formation energy is relative to hcp Y (ferromagnetic in r²SCAN, unlike the real metal; the moments lower that metal by about 40 meV per Y atom), fcc Ag and hcp Zn.", "Our list of phases has no other structure of this formula, so none was compared."], "structure": {"cell": {"a": 3.615, "c": 14.391}, "sites": [["Y", "2g", 0, 0, 0.1262], ["Y", "2g", 0, 0, 0.3794], ["Ag", "1c", 0.5, 0.5, 0], ["Ag", "2h", 0.5, 0.5, 0.2533], ["Zn", "1d", 0.5, 0.5, 0.5]], "relaxed_in": "r²SCAN", "before_relaxation": {"source": "a calculated one from the Alexandria database", "space_group": "P4/mmm", "cell": {"a": 3.619, "c": 14.572}, "sites": [["Y", "2g", 0, 0, 0.127], ["Y", "2g", 0, 0, 0.3803], ["Ag", "1c", 0.5, 0.5, 0], ["Ag", "2h", 0.5, 0.5, 0.254], ["Zn", "1d", 0.5, 0.5, 0.5]]}}, "values": {"formation_energy_eV_per_atom": -0.343, "energy_above_hull_meV_per_atom": 0, "cohesive_energy_eV_per_atom": 3.66, "band_gap_eV": 0.0, "states_at_fermi_level_per_eV_per_atom": 0.59, "unenhanced_sommerfeld_coefficient_mJ_per_K2_per_mol_of_atoms": 1.4, "density_g_per_cm3": 6.57, "volume_Å3_per_atom": 23.51, "magnetic_order": "none", "dimensions_of_bonding": 3, "is_polar": false, "nearest_neighbours_Å": {"Y–Zn": 3.09, "Y–Ag": 3.14}, "neighbours": {"Y1": "8 Ag at 3.14 Å and 6 Y (4 at 3.62, 1 at 3.63 and 1 at 3.64 Å)", "Y2": "4 Zn at 3.09 Å, 4 Ag at 3.14 Å and 6 Y (1 at 3.47, 4 at 3.62 and 1 at 3.64 Å)", "Ag1": "8 Y at 3.14 Å and 6 Ag (4 at 3.62 and 2 at 3.64 Å)", "Ag2": "8 Y at 3.14 Å, 1 Zn at 3.55 Å and 5 Ag (4 at 3.62 and 1 at 3.64 Å)", "Zn": "8 Y at 3.09 Å and 2 Ag at 3.55 Å"}, "shortest_distances_of_other_pairs_Å": {"Zn–Zn": 3.62}, "lowest_mixture_of_other_formulas": [{"formula": "Y3Ag2Zn", "space_group": "P4/mmm", "share_of_atoms": 0.75, "formation_energy_eV_per_atom": -0.349, "structure_is_from": "Alexandria"}, {"formula": "YAg", "space_group": "Pm-3m", "share_of_atoms": 0.25, "formation_energy_eV_per_atom": -0.323, "structure_is_from": "the Materials Project"}], "energy_above_that_mixture_meV_per_atom": 0}, "notes_on_the_results": {"notes": ["The relaxed crystal is itself among the listed phases, one from Alexandria.", "No lower state came from starting with parallel or opposed spins."]}, "run_times": {"relaxation_and_ground_state": ["The learned potential PET-MAD, first guess at the structure, which DFT may not use (8 atoms): 9 s on 4 vCPUs (AMD EPYC).", "r²SCAN single point, 12 runs: from 8 s (8 atoms, 196 k-points, light settings) to 32 s (16 atoms, 100 k-points, spin-polarised, light settings) on 4 vCPUs (AMD EPYC), summing to 3.5 min.", "r²SCAN relaxation (8 atoms, 200 k-points, 4 steps): 15 s on 4 vCPUs (AMD EPYC).", "r²SCAN single point with band energies (8 atoms, 256 k-points, bands at 141 k-points): 13 s on 16 vCPUs (Intel Xeon).", "Together these used 19 vCPU-minutes."]}}